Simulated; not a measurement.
{"formula": "Er2CuGe4O12", "space_group": "P-1", "property": "refractive index and optical absorption", "method": {"name": "r²SCAN by independent particles, moved to HSE06's gap, without excitons, local fields, phonons or spin–orbit coupling", "program": "our DFT code", "known_error": "We have no test on magnets or with 4f electrons held in the core, and in our tests on 54 other crystals with direct gaps over 1.2 eV, it missed the refractive index measured below the gap by 3% on average."}, "notes": ["The onsets share the error of HSE06's gap. In our tests on nine magnetic oxides of copper, HSE06's gap was always wider than the measured one, by 1.4 eV on average.", "Coordinates of k are in the reciprocal axes of the conventional cell.", "The remaining notes are on the crystal's structure and ground state.", "Er is calculated as trivalent, with its 4f electrons held in the core, so their moment and levels are left out. Its PAW file is pslibrary's, regenerated with an added f projector that was set by agreement with VASP.", "r²SCAN can choose the wrong magnetic order, or give one to a crystal that really has none."], "caution": "Some of these results are doubtful; see the notes after them.", "values": {"refractive_index_at_long_wavelengths": 1.74, "electronic_permittivity": 3.02, "refractive_index_at_589_nm": 1.76, "refractive_index_at_589_nm_by_polarisation": {"at 32° from b": 1.71, "at 23° from c": 1.77, "at 50° from a": 1.78}, "birefringence_at_long_wavelengths": 0.065, "birefringence_at_589_nm": 0.07, "abbe_number": 57, "onset_of_direct_absorption_at_1_per_μm_eV": 5.34, "onset_above_band_gap_eV": 1.04, "onset_of_direct_absorption_at_10_per_μm_eV": 5.89, "direct_absorption_at_589_nm_per_μm": 0, "efficiency_of_an_ideal_solar_cell_0.5_μm_thick_by_direct_absorption_percent": 0.0}, "structure": {"cell": {"a": 4.923, "b": 7.14, "c": 7.844, "alpha": 66.59, "beta": 87.34, "gamma": 77.51}, "sites": [["Er", "2i", 0.0467, 0.7687, 0.4529], ["Cu", "1a", 0, 0, 0], ["Ge", "2i", 0.4197, 0.3821, 0.7932], ["Ge", "2i", 0.4612, 0.1644, 0.2247], ["O", "2i", 0.2169, 0.4235, 0.6024], ["O", "2i", 0.2257, 0.065, 0.3903], ["O", "2i", 0.2481, 0.0109, 0.7963], ["O", "2i", 0.2524, 0.7734, 0.1941], ["O", "2i", 0.2673, 0.3032, 0.0103], ["O", "2i", 0.409, 0.6574, 0.712]], "relaxed_in": "r²SCAN", "starting_structure": "a measured one from the Crystallography Open Database"}, "ground_state": {"method": "r²SCAN", "program": "our DFT code", "energy_above_hull_meV_per_atom": 29, "magnetic_order_without_4f_moments": "ferromagnetic", "kind_of_order_is_decided_in_this_method": false}, "notes_on_the_results": {"notes": ["Every transition is moved up by 2.39 eV, which makes the least direct gap 4.60 eV, as in HSE06. The band gap in HSE06 is 4.30 eV, and without a phonon or the flip of a spin nothing is absorbed between the two.", "The transition across r²SCAN's least direct gap, at a point near k = (−0.12, 0.14, 0.47), is weak: its Kane energy 2|p|²/m is 0.01 eV, as a mean over polarisations. No transition at that point up to 3.0 eV higher has a mean Kane energy of 1 eV.", "Direct absorption that is under 1 per μm, but can still matter in a thick piece, begins at the least direct gap of 4.60 eV.", "Some polarisation reaches 1 per μm at 4.65 eV, and each has done so by 5.46 eV. But they don't all reach it at once until 5.63 eV.", "Up to 12 eV, the mean ε₂, smoothed, has a peak of 0.73 at 6.0 eV.", "The shift exceeds the gap that it corrects, so the strength of the absorption near the edge is uncertain. Where that absorption is strong, the index is uncertain too, even at long wavelengths. In a magnet one shift for all transitions is crude, and those within an ion's own shell, which colour many such crystals, are missing. The 4f electrons of Er are held in the core, so every transition from or to them is missing, and the real crystal can absorb light below these onsets.", "The remaining notes are on the crystal's structure and ground state.", "The magnetic order is undecided, since the lowest states are too close to rank with confidence.", "The gap depends on the order: in r²SCAN and on the same k-points, another state, with opposed spins and no net moment, has a gap that is 0.08 eV wider.", "Without a U, the gap in r²SCAN of a compound with moments on an open d shell can be several times too narrow."]}, "run_times": {"this_property": ["Our DFT code, HSE06 single point with band energies (19 atoms, 40 k-points, bands at 7 k-points, spin-polarised): 9.8 min on 16 vCPUs (AMD EPYC).", "Our DFT code, r²SCAN single point with independent-particle optics, 2 runs (19 atoms, 192 k-points, spin-polarised): 67 s (1 k-point for the optics, 37 empty bands) and 15 min (65 empty bands) on 16 vCPUs (AMD EPYC).", "Together these used 7.0 vCPU-hours."]}}